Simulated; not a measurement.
{"what": "the Br 3d, Si 2p and O 1s XPS lines at a defect", "defect": "a dangling bond on Si, backed by two Si and one O", "passivant": "Br", "place": "0.6 Å into the Si from interface 1, the upper (001) face of Si under SiO₂", "stack": "HfO₂/SiO₂ on Si(001)", "series": ["XPS lines: one dangling bond's passivants (at H102, a dangling bond on Si, backed by two Si and one O) in a stack of HfO₂/SiO₂ on Si(001), by the passivant", "XPS lines: Br, at the dangling bond that H102 leaves in a stack of HfO₂/SiO₂ on Si(001), and in stacks of the same bonding, by the channel's share of Ge"], "model": "The clean cell has 289 atoms and is 10.9 × 10.9 Å in the plane. It repeats 16 Å of Si, 6 Å of amorphous SiO₂, 10 Å of amorphous HfO₂ and 6 Å of amorphous SiO₂, with no vacuum. The cell is a periodic stack of 16 Å of Si(001), at its own r²SCAN lattice in the plane, and 10 Å of amorphous HfO₂, of about 9.5 g/cm³, with 6 Å of amorphous SiO₂ between them on each side. The channel's two faces have 24 Si–O and 4 Si–H bonds, and 2 Si–Si between their own atoms. The film has just enough oxygen to close every shell. The learned potentials NEP89 and PET-MAD melted the film and cooled it over about 160 ps, with restraints that kept the faces' chosen bonds, the layers and a small dipole, and kept it from crystallising. It was chosen from several such quenches for a clean gap and a weak field in the channel, in r²SCAN. r²SCAN made and undid 24 defects in it, to let it settle, and relaxed its atoms and its period. A real interface has many local structures, and this is only one model.", "method": "XPS binding energies by ΔSCF in VASP 6.6.1, with plane waves to 420 eV and PAW potentials, in the screened hybrid HSE06, the meta-GGA r²SCAN and the GGA PBEsol, each self-consistent. A binding energy is the total energy with one core electron taken from one atom, less the ground state's, with the atoms held. The valence electrons relax about the hole. The hole is spherical and has no spin, and the other core electrons are frozen, so there are no multiplets, spin–orbit splittings, satellites or widths. The structures were relaxed beforehand in our DFT code's HSE06. The runs have the one k-point (¼, ¼, ¼). The electron leaves the cell, and the hole's periodic images are removed by this study's own solution of Komsa and Pasquarello's model, with the layers' calculated optical permittivities. That leaves a lone hole at its nearest interface, with the thick layer on each side going on for ever, and with any layer of under 8.5 Å between them as it is. No layer has free carriers. The defect has the lowest form that a search found near its site, from starts that were built by rule or proposed by learned potentials. It's named as it was built, and its bonds show what it became. Only a few of the added and near atoms have a hole. Most near ones were picked for a bond to an added atom or for the largest change of their potential in our DFT code, so they aren't typical. Each charge has the spin that a search for lower electronic states found in our DFT code, and keeps it with the hole. Of the charges that stayed at the defect, those given are up to three that HSE06 has lowest as the Fermi level crosses the gap of Si, with the one at its top, and the neutral one of a bare O vacancy. None under −4 was tried, and those over +4 only for some impurities and added protons. The defect's own images are removed by that model too, with static permittivities, and its cell is lined up with the clean stack at the far atoms. The PAW files are Br_GW, H, Hf_sv_GW, O and Si_GW. VASP's warning from BRMIX comes once, as a charged cell's run starts from neutral atoms' densities, and is harmless there. Where mixing didn't settle, a run went on by direct minimisation, and any error from FEXCP is that first try's.", "known_errors": "Against measurements, this study's HSE06 values (r²SCAN's at metals) were off on average by 0.32 eV (28.4%) in 55 shifts of atoms at interfaces or defects (with the right sign in 50 of the 51 of 0.3 eV or more), 0.33 eV (12.1%) in 16 shifts between layers (with the right sign in 16 of the 16 of 0.3 eV or more) and 0.42 eV (42% of a typical shift of 1 eV) in 38 lines counted from another element's or from a metal's Fermi level. Our marks are 25% with nine right signs in ten for each of the first two groups, and 0.5 eV for the third. By those, the first misses. Without GeO₂'s values, whose miss led us to change Ge's PAW file, the first group was 0.29 eV (26.6%) off, and the first misses. 49 more measured values have no calculated one. A measured peak's assignment to a bonding is itself often inferred, and some were measured on another shell, as Ga's and Ge's 3d. Of the shifts in the first two groups, Si's 36 were 0.20 eV (10.8%) off; O's 12 were 0.50 eV (32.1%) off. As a test of the frozen core, HSE06's shifts between gas molecules were set against all-electron ΔSCF in PySCF: Br 3d wasn't tested; Si 2p was, on average over 5 shifts, 0.26 eV (12%) too large; O 1s was, on average over 15 shifts, 0.02 eV (1%) off. In r²SCAN, a cell of twice the area moved six shifts in three clean stacks by up to 0.04 eV (4% of a shift of 1 eV), and a 4 × 4 mesh of k-points by up to 0.01. A shift between two layers includes this model's interface dipole. Its error can only be judged from the band offsets, which have the functional's own error too. In our DFT code's HSE06 its barrier for holes from Si into amorphous SiO₂, as a mean over its interfaces, is 0.61 eV (14%) under the median of 4 laboratories' measurements. In our DFT code's HSE06 its barrier for holes from amorphous HfO₂ into amorphous SiO₂, as a mean over its interfaces, is 0.54 eV (53%) under the median of 2 laboratories' measurements. Over this study's defects the size checks average 0.02, 0.03 and 0.07 eV at charges 0, ±1 and ±2 (about 9, 3 and 6% of the initial-state changes), though far-reaching forms have none. At ±3 and ±4, where few have one, the correction for the defect's images averages 0.4 eV (25%). No higher charge has one, so those are the least sure. ", "notes": ["A hole and its periodic images can pull an empty level under the filled ones, and the lowest state then has electrons in that level, which sudden photoemission need not put there. Where that happened or was likely, or the run didn't settle, the value is instead that of the state which direct minimisation reaches from the ground state's orbitals, with no empty bands, of which VASP warns. That is so in PBEsol for O212 in the clean stack and O142 in the clean stack, and in r²SCAN and PBEsol for O247 in the clean stack."], "conventions": "A shift is positive where the binding energy is higher, and counts from a layer's mean line in the clean stack: Si 2p from that of the Si and O 1s from that of the amorphous SiO₂ between interfaces 1 and 2. A mean line is that of the layer's regular inner atoms, with their mean initial state and the mean screening of up to three of them. A shift's initial-state part is that of the core's Kohn–Sham level in the ground state, and its final-state part is the rest, which comes from how the hole is screened. Each binding energy is calculated as a difference from the same line in a gas, and put on an absolute scale by the measured Br 3d₅/₂ at 77.19 eV in HBr (as given in Jolly and Perry, Lawrence Berkeley Laboratory report LBL-2565, 1974, on an old scale that is probably about 0.2 eV low), Si 2p at 107.3 eV in SiH₄ (as given in Ozaki, arXiv:1607.05544, 2016) and O 1s at 539.9 eV in H₂O (as given in Huang, J. Chem. Theory Comput., 20, 7990, 2024). A shift uses no measured value. The valence edge of Si is its bulk's, at the layer's middle in the clean stack, in each functional's own bands, and a crystal's includes spin–orbit coupling. Its distance from this cell's last filled level is our DFT code's, with r²SCAN's for PBEsol. A measurement from the Fermi level is higher by that level's height over the edge. An IAO charge is an atom's charge in our DFT code's intrinsic atomic orbitals, in HSE06, without the hole. Atoms keep their numbers in the clean stack. A depth counts from the plane that divides two layers, which an interface's own atoms can lie on either side of. Interface 1 is the upper (001) face of Si under SiO₂. Interface 2 is the first interface of SiO₂ with HfO₂. Interface 3 is the second interface of SiO₂ with HfO₂. Interface 4 is the lower (001) face of Si under SiO₂. Added atoms follow the last. A change is an atom's binding energy with the defect, less its own in the clean stack. Places in Å count from the defect's centre, with z across the layers.", "mean_lines_of_the_clean_stack": [{"line": "Si 2p", "layer": "Si", "inner_atoms": 64, "of_which_a_hole_counts_in_the_mean": 1, "shift_eV": "the zero", "Si 2p binding energy from the valence edge of Si, eV": {"HSE06": 99.13, "r²SCAN": 99.28, "PBEsol": 99.59}, "standard_deviation_of_their_initial_state_shifts_in_PBEsol_eV": 0.07, "slope_of_the_layer's_initial_state_shifts_along_z_in_PBEsol_eV_per_nm": 0.03, "part of the line that is screening by the other layers, in the continuum model, eV": 0.02}, {"line": "Si 2p", "layer": "amorphous SiO₂ between interfaces 1 and 2", "inner_atoms": 9, "of_which_a_hole_counts_in_the_mean": 3, "shift_eV": {"HSE06": 3.74, "r²SCAN": 3.83, "PBEsol": 3.45}, "Si 2p binding energy from the valence edge of Si, eV": {"HSE06": 102.87, "r²SCAN": 103.11, "PBEsol": 103.04}, "standard_deviation_of_their_initial_state_shifts_in_PBEsol_eV": 0.21, "slope_of_the_layer's_initial_state_shifts_along_z_in_PBEsol_eV_per_nm": -0.34, "part of the line that is screening by the other layers, in the continuum model, eV": -0.54}, {"line": "O 1s", "layer": "amorphous SiO₂ between interfaces 1 and 2", "inner_atoms": 14, "of_which_a_hole_counts_in_the_mean": 3, "shift_eV": "the zero", "O 1s binding energy from the valence edge of Si, eV": {"HSE06": 531.96, "r²SCAN": 532.28, "PBEsol": 532.44}, "standard_deviation_of_their_initial_state_shifts_in_PBEsol_eV": 0.16, "slope_of_the_layer's_initial_state_shifts_along_z_in_PBEsol_eV_per_nm": -0.34, "part of the line that is screening by the other layers, in the continuum model, eV": -0.54}, {"line": "O 1s", "layer": "amorphous HfO₂", "inner_atoms": 27, "of_which_a_hole_counts_in_the_mean": 3, "shift_eV": {"HSE06": -1.33, "r²SCAN": -1.4, "PBEsol": -1.32}, "O 1s binding energy from the valence edge of Si, eV": {"HSE06": 530.63, "r²SCAN": 530.88, "PBEsol": 531.12}, "standard_deviation_of_their_initial_state_shifts_in_PBEsol_eV": 0.23, "slope_of_the_layer's_initial_state_shifts_along_z_in_PBEsol_eV_per_nm": 0.02, "part of the line that is screening by the other layers, in the continuum model, eV": 0.01}, {"line": "Si 2p", "layer": "amorphous SiO₂ between interfaces 3 and 4", "inner_atoms": 8, "of_which_a_hole_counts_in_the_mean": 3, "shift_eV": {"HSE06": 3.92, "r²SCAN": 4.01, "PBEsol": 3.61}, "Si 2p binding energy from the valence edge of Si, eV": {"HSE06": 103.06, "r²SCAN": 103.29, "PBEsol": 103.2}, "standard_deviation_of_their_initial_state_shifts_in_PBEsol_eV": 0.54, "slope_of_the_layer's_initial_state_shifts_along_z_in_PBEsol_eV_per_nm": -0.11, "part of the line that is screening by the other layers, in the continuum model, eV": -0.56}, {"line": "O 1s", "layer": "amorphous SiO₂ between interfaces 3 and 4", "inner_atoms": 16, "of_which_a_hole_counts_in_the_mean": 3, "shift_eV": {"HSE06": 0.06, "r²SCAN": 0.05, "PBEsol": 0.03}, "O 1s binding energy from the valence edge of Si, eV": {"HSE06": 532.02, "r²SCAN": 532.33, "PBEsol": 532.47}, "standard_deviation_of_their_initial_state_shifts_in_PBEsol_eV": 0.33, "slope_of_the_layer's_initial_state_shifts_along_z_in_PBEsol_eV_per_nm": -0.11, "part of the line that is screening by the other layers, in the continuum model, eV": -0.53}], "the_same_atoms_in_the_clean_stack": [{"atom": "Si91", "place": "0.6 Å into the Si from interface 1", "bonds_angstrom": {"H102": 1.478, "O97": 1.66, "Si81": 2.312, "Si88": 2.326}, "iao_charge": 0.67, "Si 2p shift, eV": {"HSE06": 0.95, "r²SCAN": 1.0, "PBEsol": 0.85}, "parts_of_PBEsol's_shift_eV": {"initial_state": 0.25, "final_state": 0.6}}, {"atom": "O97", "place": "0.1 Å into the Si from interface 1", "bonds_angstrom": {"Si94": 1.648, "Si91": 1.66}, "bond_angles_degrees": [142], "iao_charge": -0.89, "O 1s shift, eV": {"HSE06": -1.02, "r²SCAN": -0.99, "PBEsol": -0.99}, "parts_of_PBEsol's_shift_eV": {"initial_state": 0.06, "final_state": -1.05}}], "with_the_defect": [{"charge": "0", "net_spin_moment_mu_B": 0, "Fermi levels at which our DFT code's HSE06 has it lowest of the charges that stayed at the defect, in eV over the valence edge of Si where that layer comes nearest, in a gap of 1.13 eV": [0.0, 1.13], "place": "0.2 Å into the Si from interface 1", "new_bonds_angstrom": {"Si91–Br290": 2.24}, "atoms_with_a_hole": [{"atom": "Br290", "which": "added", "place": "0.4 Å into the amorphous SiO₂ from interface 1", "bonds_angstrom": {"Si91": 2.243}, "iao_charge": -0.2, "Br 3d₅/₂ binding energy from the valence edge of Si, eV": {"HSE06": 68.6, "r²SCAN": 68.88, "PBEsol": 69.03}}, {"atom": "Si91", "which": "bonded to the added Br", "place": "0.8 Å into the Si from interface 1", "bonds_angstrom": {"O97": 1.649, "Br290": 2.243, "Si81": 2.289, "Si88": 2.309}, "iao_charge": 0.76, "Si 2p shift, eV": {"HSE06": 1.6, "r²SCAN": 1.61, "PBEsol": 1.42}, "parts_of_PBEsol's_shift_eV": {"initial_state": 0.94, "final_state": 0.48}, "change_eV": {"HSE06": 0.65, "r²SCAN": 0.61, "PBEsol": 0.57}, "parts_of_PBEsol's_change_eV": {"initial_state": 0.7, "final_state": -0.13}}, {"atom": "O97", "which": "2.4 Å from the defect's centre", "place": "0.1 Å into the Si from interface 1", "bonds_angstrom": {"Si91": 1.649, "Si94": 1.664}, "bond_angles_degrees": [137], "iao_charge": -0.89, "O 1s shift, eV": {"HSE06": -0.84, "r²SCAN": -0.83, "PBEsol": -0.84}, "parts_of_PBEsol's_shift_eV": {"initial_state": 0.28, "final_state": -1.12}, "change_eV": {"HSE06": 0.18, "r²SCAN": 0.17, "PBEsol": 0.15}, "parts_of_PBEsol's_change_eV": {"initial_state": 0.22, "final_state": -0.07}}], "near_atoms_angstrom": {"Si91": [-0.76, -0.55, -0.62], "Br290": [0.76, 0.55, 0.62], "O97": [-1.8, -1.58, 0.13], "Si81": [0.77, -1.7, -1.88], "Si88": [-1.97, 1.15, -1.62], "O129": [-1.62, 0.26, 2.52], "O272": [0.26, -1.74, 2.62], "O101": [2.26, -2.38, 0.91], "Si217": [-1.17, -1.17, 3.17], "Si175": [-1.85, 1.86, 2.7], "O205": [-0.42, 2.62, 2.73], "Si119": [1.8, -2.29, 2.46], "O103": [1.81, 3.2, 1.25], "Si84": [3.47, 1.27, -1.43], "Si94": [-2.94, -2.7, -0.32], "Si92": [2.53, 3.17, -0.26], "Si275": [0.52, 3.76, 2.07], "Si73": [-0.61, -3.07, -3.12], "Si80": [-3.35, -0.23, -2.96]}, "PBEsol's initial-state changes of the near atoms' lines, with no hole, eV": {"Si91 2p": 0.7, "O97 1s": 0.22, "Si81 2p": 0.03, "Si88 2p": 0.05, "O129 1s": -0.03, "O272 1s": -0.06, "O101 1s": -0.01, "Si217 2p": -0.02, "Si175 2p": 0.02, "O205 1s": -0.03, "Si119 2p": -0.01, "O103 1s": -0.05, "Si84 2p": 0.04, "Si94 2p": 0.13, "Si92 2p": 0.01, "Si275 2p": -0.01, "Si73 2p": -0.02, "Si80 2p": 0.01}}], "agreement_of_the_functionals_on_the_changes": {"margin": 0.1, "all methods": {"on_each_atom's_sign": {"agree": 2, "disagree": 0}, "on_each_pair's_order": {"agree": 1, "disagree": 0}}, "r²SCAN against HSE06": {"on_each_atom's_sign": {"agree": 2, "disagree": 0}, "on_each_pair's_order": {"agree": 1, "disagree": 0}, "mean_difference": -0.025, "mean_absolute_difference_as_percent_of_the_mean_size": 6.0, "mean_absolute_difference_in_changes_between_atoms_as_percent_of_their_mean_size": 6.4}, "PBEsol against HSE06": {"on_each_atom's_sign": {"agree": 2, "disagree": 0}, "on_each_pair's_order": {"agree": 1, "disagree": 0}, "mean_difference": -0.055, "mean_absolute_difference_as_percent_of_the_mean_size": 13.3, "mean_absolute_difference_in_changes_between_atoms_as_percent_of_their_mean_size": 10.6}}, "median minutes for one hole on 32 CPUs, with each functional starting from the last one's orbitals": {"PBEsol": 9.0, "r²SCAN": 10.2, "HSE06": 70.5}, "run_times": ["single points of the ground state in VASP, in PBEsol, then r²SCAN, then HSE06, 2 runs (289 atoms): 4,822 to 5,568 s each on 32 vCPUs (AMD EPYC, Intel Xeon).", "single points with a core hole in VASP, in PBEsol, then r²SCAN, then HSE06, 21 runs (289 atoms): 4,092 to 15,198 s each on 32 vCPUs (AMD EPYC, Intel Xeon).", "single points with a core hole and no empty bands in VASP, from PBEsol's ground state, in PBEsol, 2 runs (289 atoms): 445 to 463 s each on 32 vCPUs (AMD EPYC).", "single points with a core hole and no empty bands in VASP, from PBEsol's ground state, in PBEsol, then r²SCAN (289 atoms): 1,082 s on 32 vCPUs (AMD EPYC)."]}